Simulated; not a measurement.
{"formula": "Y5Sn3", "space_group": "P6_3/mcm", "property": "relaxed structure and ground state", "method": {"name": "vdW-DF3-opt2", "program": "VASP 6.6.1", "in_general": "The crystal is relaxed with density functional theory in VASP, a plane-wave PAW code, using vdW-DF3-opt2, a nonlocal van der Waals functional, with spin. DFT starts from a learned potential's guess (PET-MAD or PET-OMat) where that lies near the starting structure, and from the starting structure too where the guess goes far. A few collinear magnetic orders are tried wherever a moment survives, and the relaxation keeps the starting symmetry unless such an order lowers it. All this is at 0 K, for perfectly ordered crystals, without zero-point energy, spin–orbit coupling or a Hubbard U. VASP gives the energies, forces and stresses, and our own optimiser moves the atoms and the cell, with the stress corrected for the finite cutoff."}, "structure": {"cell": {"a": 8.899, "c": 6.515}, "sites": [["Y", "4d", "1/3", "2/3", 0], ["Y", "6g", 0.2386, 0, 0.25], ["Sn", "6g", 0.6051, 0, 0.25]], "relaxed_in": "vdW-DF3-opt2", "starting_structure": "a measured one from the Crystallography Open Database", "before_relaxation": {"space_group": "P6_3/mcm", "cell": {"a": 8.902, "c": 6.536}, "sites": [["Y", "4d", "1/3", "2/3", 0], ["Y", "6g", 0.25, 0, 0.25], ["Sn", "6g", 0.61, 0, 0.25]]}}, "values": {"volume_Å3_per_atom": 27.93, "density_g_per_cm3": 5.95, "formation_energy_eV_per_atom": -0.815, "band_gap_eV": 0.0, "magnetic_order": "none"}, "measured": ["Measured at an unlisted temperature: a = 8.902 Å and c = 6.536 Å (Acta Chemica Scandinavica 18, 2394, 1964; COD 1527516). The relaxed volume is 0.4% smaller. In the measured cell, the relaxed fractional coordinates put every atom within 0.11 Å of its measured place."], "notes_on_the_results": {"notes": ["Relaxed Y₅Sn₃: space group P6_3/mcm, 16 atoms in the primitive cell, 27.93 Å³ per atom, 5.95 g/cm³", "Neighbours: Y1 has 6 Sn at 3.18 Å and 8 Y (2 at 3.26 and 6 at 3.83 Å). Y2 has 5 Sn (2 at 3.07, 1 at 3.26 and 2 at 3.54 Å) and 10 Y (2 at 3.68, 4 at 3.83 and 4 at 3.89 Å). Sn has 9 Y at 3.07 to 3.54 Å. The shortest Sn–Sn distance is 3.76 Å.", "Formation energy: −0.815 eV per atom, from hcp Y (space group P6_3/mmc) and white Sn (space group I4_1/amd; vdW-DF3-opt2 puts this form 13 meV per atom lower than grey Sn).", "Magnetism: no moments. No lower state came from starting with parallel spins.", "Band gap (vdW-DF3-opt2): none, so it is a metal. The density of states at the Fermi level, averaged over about 0.1 eV, is 0.57 per eV per atom."]}, "run_times": {"this_calculation": ["VASP, vdW-DF3-opt2 single point, 4 runs (16 atoms): from 11 min (150 k-points) to 21 min (12 k-points, spin-polarised, light settings) on 32 vCPUs, summing to 54 min.", "The learned potential PET-OMat, finite-difference Hessian to precondition DFT's relaxation (16 atoms): 10 s on 4 vCPUs (AMD EPYC).", "VASP, vdW-DF3-opt2 relaxation (16 atoms, 80 k-points, 7 steps): 15 min on 32 vCPUs (Intel Xeon).", "VASP, vdW-DF3-opt2 single point with band energies (16 atoms, 150 k-points, bands at 35 k-points): 11 min on 32 vCPUs (AMD EPYC).", "Together these used 43 vCPU-hours."]}}